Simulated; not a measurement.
{"formula": "KCN", "space_group": "Pmmn", "property": "surface energy and band edges", "of": {"face": "(1 0 0)", "termination": "KCN, with KCN at 2.10 Å beneath it as cut"}, "method": {"name": "r²SCAN on a slab, with HSE06 for the band edges that are marked so", "program": "dft", "known_error": "In our tests on ten faces, ionisation energies were on average 0.4 eV off in HSE06 and 0.8 in r²SCAN, and up to 1.1 and 1.7 too low (MgO), and seven faces' affinities 0.3 and 0.4 eV off on average, and up to 0.9 and 1.2; the surface energy is untested."}, "notes": ["The cut breaks 6.2 K–C (3.04 Å) and 6.2 K–N (2.85 Å) bonds per nm², for the two new faces together.", "The slab is bare and stoichiometric. A learned potential (PET-OMat) chose its cut and starting positions, from which r²SCAN relaxed it, with its middle held. A reconstruction may have been missed.", "The remaining notes are on the crystal's structure and ground state.", "The gap in r²SCAN is typically 20 to 30% too narrow, by our tests."], "caution": "Some of these results are doubtful; see the notes after them.", "structure": {"origin_choice": 2, "cell": {"a": 4.199, "b": 6.085, "c": 5.3}, "sites": [["K", "2a", 0.25, 0.25, 0.225], ["C", "2b", 0.25, 0.75, 0.3593], ["N", "2b", 0.25, 0.75, 0.1387]], "relaxed_in": "r²SCAN", "starting_structure": "a calculated one from the Materials Cloud three-dimensional crystals database, as copied in the data set Massive Atomic Diversity", "slab": {"atoms": 72, "thickness_A": 25.2, "surface_cell": {"a": 8.07, "b": 8.07, "gamma": 82.1}}}, "values": {"surface_energy_J_per_m2": 0.22, "ionisation_energy_eV": 6.38, "electron_affinity_eV": 0.7, "ionisation_energy_hse06_eV": 7.14, "electron_affinity_hse06_eV": 0.24, "tensile_surface_stress_averaged_over_directions_N_per_m": -0.2, "outer_atoms_move_out_from_slab_middle_A": {"K": {"least": -0.27, "greatest": -0.05}, "C": {"least": -0.13, "greatest": 0.11}, "N": {"least": -0.42, "greatest": -0.07}}}, "ground_state": {"method": "r²SCAN", "program": "dft", "energy_above_hull_meV_per_atom": 121, "magnetic_order": "none"}, "notes_on_the_results": {"notes": ["Relaxing doubles the face's cell.", "It moves N atoms by up to 1.0 Å, so the values are of a face that has rearranged, and may no longer end as it was cut.", "Another cut of this face gives 0.19 J/m²."]}, "run_times": {"this_property": ["The learned potential PET-OMat, first guess at the structure, which DFT may not use (6 atoms): 9 s on 4 vCPUs (AMD EPYC).", "The learned potential PET-OMat, screening and relaxations of candidate slabs, 3 runs (at most 128 atoms): from 86 s (1 face) to 3.9 min (12 faces) on 16 vCPUs, summing to 6.8 min.", "r²SCAN relaxation in a fixed cell, 8 runs (cell with vacuum): from 9 s (42 atoms, 9 k-points, 3 steps) to 40 s (48 atoms, 4 k-points, 8 steps) on 16 vCPUs, summing to 2.7 min.", "r²SCAN single point, 10 runs: from 7 s (6 atoms, 80 k-points) to 58 s (48 atoms, 4 k-points, cell with vacuum) on 4 vCPUs (Intel Xeon), summing to 3.6 min.", "r²SCAN single point, 6 runs (cell with vacuum): from 17 s (72 atoms, 8 k-points) to 63 s (72 atoms, 9 k-points) on 16 vCPUs, summing to 3.0 min.", "r²SCAN single point with band energies, 4 runs (cell with vacuum): from 19 s (24 atoms, 20 k-points, bands at 33 k-points) to 1.9 min (72 atoms, 8 k-points, bands at 14 k-points) on 16 vCPUs (Intel Xeon), summing to 4.8 min.", "r²SCAN single point with band energies, 2 runs (6 atoms, 54 k-points, bands at 1 k-point): 6 s each on 4 vCPUs (Intel Xeon).", "HSE06 single point with band energies (6 atoms, 54 k-points, bands at 3 k-points): 4 s on 16 vCPUs (AMD EPYC).", "HSE06 single point, 4 runs (cell with vacuum): from 15 s (18 atoms, 9 k-points) to 64 s (48 atoms, 4 k-points) on 16 vCPUs, summing to 2.5 min.", "Together these used 5.6 vCPU-hours.", "These runs were for 4 cuts of its faces together."]}}